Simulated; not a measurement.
{"formula": "Hf4CoNi", "space_group": "I422", "property": "magnetocrystalline anisotropy and orbital moments", "method": {"name": "r²SCAN with spin–orbit coupling, in the projected form, by second variation, summed by tetrahedra", "program": "dft", "known_error": "On 20 ferromagnetic metals in our tests, given their measured structures and orders, it had the measured easy direction for 16 and the anisotropy constant within a factor of two for 10, but another order can reverse its sign. r²SCAN has no unique form for spins that can tilt. On 60 random magnets with small cells, in the DFT code but with smearing, older PAW data and coarser k-meshes, the spin–orbit part in its multicollinear form, which we trust less, differed from the projected form's by a median of 21%, and had the other sign for 6. In the projected form, second variation came within 10% of self-consistent runs for 56 of the 58 of those that had both."}, "notes": ["With so heavy an element, second variation can be a third off a self-consistent result.", "The anisotropy is for 0 K, and includes the dipolar energy. We haven't tested the orbital moments against measurements.", "The remaining notes are on the crystal's structure and ground state.", "r²SCAN puts the magnetic metals Cr, Fe and Co too low in energy beside many of their compounds, so one that has been made can seem unstable, most of all where that element is among its competing phases.", "r²SCAN can give a metal moments that are too large, or that the real one lacks, and can choose the wrong order."], "caution": "The crystal's structure or ground state is in some doubt; see the notes after the results.", "structure": {"cell": {"a": 6.288, "c": 5.429}, "sites": [["Hf", "8j", 0.1717, 0.6717, 0.25], ["Co", "2a", 0, 0, 0], ["Ni", "2b", 0, 0, 0.5]], "relaxed_in": "r²SCAN", "starting_structure": "a calculated one from the Alexandria database"}, "values": {"anisotropy_constant_MJ_per_m3": -2.18, "anisotropy_energy_meV_per_magnetic_atom": -1.5, "easy_plane_at_right_angles_to": "c", "direction_is_clear_of_the_k_point_error": true, "spin_magnetisation_T": 0.12, "orbital_moments_μB": {"spins along c": {"Hf": 0.001, "Co": 0.063, "Ni": 0.016}, "spins along a": {"Hf": -0.004, "Co": 0.038, "Ni": 0.006}}}, "ground_state": {"method": "r²SCAN", "program": "dft", "energy_above_hull_meV_per_atom": 47, "magnetic_order": "ferromagnetic", "kind_of_order_is_decided_in_this_method": false}, "notes_on_the_results": {"notes": ["Spin–orbit coupling is added to the collinear state by second variation. In r²SCAN the spin moments within atomic spheres are Co 0.87, Ni 0.12 μB.", "The spins lie in the plane at right angles to c. Along c they cost 1.46 meV per magnetic atom more, so K = −2.18 MJ/m³, to within about 0.23 from the k-points and how they are summed.", "In meV per magnetic atom, the energy along a less that along c is made of −1.16 from spin–orbit coupling in second variation with smearing, −0.30 from removing the smearing and +0.00 from the dipolar fields between the atoms (without a sample's shape). Half the change in each element's spin–orbit energy is Hf −0.46, Co −0.24, Ni −0.22. That splits what two elements cause together equally between them, and would add up to the first part if second order were exact.", "Orbital moments are means over a site's atoms, projected on orthogonalised (Löwdin) atomic orbitals, in second variation, and positive where parallel to the atom's spin.", "The anisotropy field 2|K|/M would be 45.0 T, but no field, magnetic hardness or energy product is given as a value where μ₀M is under 0.2 T.", "The dipolar part is summed over the spin density of the run without spin–orbit coupling. It leaves out each atom's field on itself, taking an atom to be all the points that lie nearest to it.", "In its projected form, r²SCAN sees the spin density only along the direction that is being tested, so a tilt of the spins away from that direction has no exchange field.", "The finest k-mesh has 9,261 points. The directions' energies are summed on it by tetrahedra, which have no smearing but converge more slowly with the k-mesh. The density, the spin and orbital moments and the elements' shares have a Gaussian smearing of 0.1 eV. The PAW data and the cutoff, of 561 eV, are the defaults of the DFT code.", "The remaining notes are on the crystal's structure and ground state.", "The magnetic order is undecided, since the lowest states are too close to rank with confidence."]}, "run_times": {"this_property": ["r²SCAN single point (6 atoms, 7×7×7 k-mesh, spin-polarised): 75 s on 4 vCPUs (Intel Xeon).", "NumPy and SciPy, dipolar sum over the spin density: 7 s on 4 vCPUs (Intel Xeon).", "r²SCAN single point with force-theorem magnetic anisotropy, continued from the converged state, 2 runs (6 atoms, 7×7×7 k-mesh, spin-polarised): 10 min (14×14×14 k-mesh for the non-self-consistent bands) and 22 min (21×21×21 k-mesh for the non-self-consistent bands) on 4 vCPUs (Intel Xeon).", "Together these used 2.2 vCPU-hours."]}}